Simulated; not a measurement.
{"formula": "Ag2CrCl6", "space_group": "P-1", "property": "band gap", "method": {"name": "HSE06, without phonons or spin–orbit coupling", "program": "dft", "known_error": "In our tests on 44 magnetic insulators of 3d metals, HSE06 missed the measured gap, mostly an edge of absorption, by 0.7 eV on average, and was usually too wide."}, "notes": ["Whether the gap is direct is judged in the zone of the magnetic cell, which is twice as large as the crystal's primitive cell and folds its bands.", "HSE06 can hold up moments and open a false gap in a compound that is really a metal, as many with one d electron or a mixed valence are.", "The remaining notes are on the crystal's structure and ground state.", "r²SCAN+U+rVV10 can choose the wrong magnetic order, or give one to a crystal that really has none."], "caution": "The crystal's structure or ground state is in some doubt; see the notes after the results.", "values": {"band_gap_eV": 0.1, "gap_type": "direct", "least_direct_gap_eV": 0.1, "sizes_of_the_largest_moments_within_atomic_spheres_μB": {"Cr": 2.75, "Ag": 0.2, "Cl": 0.11}}, "structure": {"cell": {"a": 6.349, "b": 6.376, "c": 6.72, "alpha": 117.79, "beta": 91.53, "gamma": 116.81}, "sites": [["Ag", "2i", 0.325, 0.6614, 0.9903], ["Cr", "1a", 0, 0, 0], ["Cl", "2i", 0.106, 0.8832, 0.2541], ["Cl", "2i", 0.2086, 0.8282, 0.7497], ["Cl", "2i", 0.3689, 0.4486, 0.2265]], "relaxed_in": "r²SCAN+U+rVV10 (U = 1 eV on Cr)", "starting_structure": "a calculated one, made by putting other elements into a structure from the Materials Project or the Crystallography Open Database and relaxing it with the learned potential PET-OMat"}, "ground_state": {"method": "r²SCAN+U+rVV10", "program": "dft", "energy_above_hull_meV_per_atom": 34, "band_gap_eV": 0.0, "magnetic_order": "antiferromagnetic", "kind_of_order_is_decided_in_this_method": false}, "notes_on_the_results": {"notes": ["The remaining notes are on the crystal's structure and ground state.", "The crystal's relaxation began in space group R-3 with 9 atoms in the primitive cell, and didn't keep that symmetry.", "The magnetic order is undecided, since the lowest states are too close to rank with confidence.", "Against the structure on which the magnetic orders were first compared, the lowest one's relaxation strains the crystal by up to 4.2% and shifts atoms by up to 0.11 Å.", "The crystal comes out as a metal with its U, which suits insulators: a U favours moments, and an order of charges or orbitals that would open a gap can be missed."]}, "run_times": {"this_property": ["HSE06 single point with band energies, 3 runs (18 atoms, 48 k-points, spin-polarised): from 40 s to 65 s (both of those: bands at 9 k-points) on 32 vCPUs (AMD EPYC), summing to 2.8 min.", "PBEsol+U single point, 6 runs (18 atoms, 12 k-points, spin-polarised): 7 to 16 s each on 4 vCPUs, summing to 68 s.", "PBEsol+U search for the lowest filling of the orbitals (18 atoms, 12 k-points, spin-polarised, light settings): 23 s on 4 vCPUs (Intel Xeon Platinum 8259CL).", "Together these used 96 vCPU-minutes."]}}